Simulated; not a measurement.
{"step": "CH3CH2I* → C2H5* + I*", "face": "Cu(111)", "about": "Part of a network of reactions for the thermal atomic layer deposition of Cu on itself. The slab was cut from the crystal at rev-vdW-DF2's lattice (a = 3.608 Å), and is 6.2 Å thick, with its lowest 50% of atoms held. In rev-vdW-DF2's tests of this slab with Cl, CO and an adatom, a finer k-mesh than the energies' moved an energy of adsorption by up to 0.02 eV (1.4%), a wider cell (where the site was the same) by 0.03 eV (2.2%), and more held layers by 0.04 eV (3.0%), where the percentages are of those energies' mean size.", "method": "Plane-wave PAW DFT in our DFT code. rev-vdW-DF2 made the structures and vibrations, from starts that learned potentials proposed, and r²SCAN+rVV10, optB88-vdW and RPBE are single points on those structures. optB88-vdW is close kin to rev-vdW-DF2, so their agreement shows little, and RPBE has no dispersion, so it binds large fragments too weakly. A star marks what is adsorbed. Each fragment is alone in its cell on a clean face, where a film that grows is crowded and rough. Energies are electronic, with no zero-point energy unless they say so. The slab is Cu64, with its lowest 32 atoms held, in a cell of 0.90 nm² by 25 Å, with a dipole correction. Its k-mesh is 2×2 shifted for structures and 4×4 shifted for energies, which are extrapolated from a Gaussian smearing of 0.2 eV. Each energy had a search for lower electronic states. rev-vdW-DF2's also tested for a magnet, and the other methods have spin only where it found one. Wavenumbers are with the slab held still, so by the reduced mass the stretch of a bond to one of its atoms is too low, by up to about half where that atom is much the lighter. Reactants and products are each at their lowest found, and apart, from runs that aren't among those timed here. Free molecules and solids were relaxed in rev-vdW-DF2 too, in cells and meshes of their own, and each method has one cutoff for them and the slab. Atoms count as bonded within 1.22 times the sum of their covalent radii plus 0.1 Å, and hollows of different stacking aren't told apart.", "search": "The learned potential PET-MAD began 18 scans and 40 guesses with the bonds half made, and refined the lowest, which it also tried at 24 other places. Another learned potential climbed from 32 copies of the lowest tops. DFT tried 5 of the lowest paths, and a lower one may exist. Moves between sites and conformers are taken to be faster than the step. One calculator jumped between all these structures, which is the likely cause of any warning on its trajectory's energy.", "known_errors": ["Against 15 barriers of small molecules on Ru, Rh, Ir and NiAl, derived from measurements (three are those of functionals that match molecular beams, one of them RPBE), the mean absolute error was 0.41 eV (46% of the mean size) in rev-vdW-DF2, 0.50 (55%) in r²SCAN+rVV10, 0.35 (39%) in optB88-vdW and 0.16 (18%) in RPBE. On average rev-vdW-DF2 put the 7 from the gas 0.56 eV (77%) too low, the 5 splittings on the surface 0.29 eV (31%) too low and the 3 recombinations 0.28 eV (22%) too high. In rev-vdW-DF2, 29 differences between them of over 0.2 eV (0.87 on average) were 58% off, and 86% had the right sign. So rev-vdW-DF2 missed our pass mark (0.2 eV and 25%, with differences under 50% off and 85% right in sign). RPBE met it. Trends between faces are barely tested. No measured case had a halogen, a precursor or a large ligand, or was on Mo or a silicide.", "A random 162 steps were searched again on PET-MAD alone, about three times as hard and from another seed. In rev-vdW-DF2 its top was over 0.1 eV lower (about 14% of a typical barrier) in 24, and that much higher in 11. Only 10 of the lower ones were converged saddles that lead to the products, and those were at most 0.5 eV lower.", "As a test of the program alone, VASP made r²SCAN+rVV10 single points on the same structures for 1099 steps of smaller fragments without spin. Its barriers differed from our DFT code's by a mean 0.004 eV (0.6% of their mean size), and by at most 0.03."], "outcome": "The top is a saddle that was converged on DFT's forces, with a negative curvature along its mode. DFT relaxations from its two sides gave the structures before and after it. Those could stop at 0.05 eV/Å, so either may be a shelf and no true minimum.", "top_above_the_reactants_eV": {"rev-vdW-DF2": 0.46, "r²SCAN+rVV10": 0.17, "optB88-vdW": 0.43, "RPBE": 0.51, "range": "0.34 eV, 87% of their mean size (0.29 eV without RPBE)"}, "top_above_the_free_molecule_eV": {"rev-vdW-DF2": -0.21, "r²SCAN+rVV10": -0.7, "optB88-vdW": -0.29, "RPBE": 0.65, "range": "1.35 eV, 292% of their mean size (0.49 eV without RPBE)", "signs": "differ, but only by RPBE's"}, "reaction_energy_eV": {"rev-vdW-DF2": -0.65, "r²SCAN+rVV10": -0.97, "optB88-vdW": -0.62, "RPBE": -0.43, "range": "0.54 eV, 81% of their mean size (0.35 eV without RPBE)", "signs": "agree"}, "rates": {"about": "By transition-state theory, at kT/h over the highest in free energy of the top and the two sides, with no tunnelling, diffusion or count of equivalent paths. Where two fragments meet, a constant is per site, and is to be multiplied by both coverages. The adsorbate's atoms vibrate harmonically on a rigid slab, with imaginary modes and those under 50 cm⁻¹ raised to that, which understates the entropy of what is loosely bound.", "°C": [200, 300, 400], "forward": {"rev-vdW-DF2_zero_point_change_to_the_top_eV": -0.16, "rev-vdW-DF2_prefactor_over_the_top_at_300_°C_per_s": "1.8e+13", "log10_rate_constant_per_s": {"rev-vdW-DF2": [10.0, 10.6, 11.1], "r²SCAN+rVV10": [13.0, 13.1, 13.1], "optB88-vdW": [10.3, 10.9, 11.3], "RPBE": [9.5, 10.2, 10.8], "range": [3.5, 2.9, 2.3], "range_without_RPBE": [3.0, 2.5, 2.0]}}, "backward": {"rev-vdW-DF2_zero_point_change_to_the_top_eV": -0.11, "rev-vdW-DF2_prefactor_over_the_top_at_300_°C_per_s": "1.9e+13", "log10_rate_constant_per_s": {"rev-vdW-DF2": [2.5, 4.4, 5.8], "r²SCAN+rVV10": [2.1, 4.1, 5.5], "optB88-vdW": [3.1, 5.0, 6.3], "RPBE": [4.4, 6.0, 7.1], "range": [2.3, 1.9, 1.6], "range_without_RPBE": [1.0, 0.9, 0.8]}}, "from_the_gas": {"about": "Of an ideal gas that is trapped at every collision, and then either leaves or takes this step, on 15 sites a nm².", "collisions_per_site_and_s_at_10_Pa": [6500.0, 5900.0, 5400.0], "log10_chance_per_collision": {"rev-vdW-DF2": [-0.1, -0.2, -0.4], "r²SCAN+rVV10": [0.0, 0.0, 0.0], "optB88-vdW": [0.0, -0.1, -0.1], "RPBE": [-8.7, -7.5, -6.6], "range": [8.7, 7.5, 6.6], "range_without_RPBE": [0.1, 0.2, 0.4]}}}, "in_rev-vdW-DF2": {"apart": {"CH3CH2I*": "I to 2 Cu", "C2H5*": "C to 2 Cu", "I*": "I to 3 Cu"}, "along_the_path": {"before": {"eV_against_the_top_on_the_structures_mesh": -0.59, "parting_C5–I8_Å": 2.24, "bonded": "I to 2 Cu"}, "top": {"eV_against_the_top_on_the_structures_mesh": 0.0, "parting_C5–I8_Å": 3.6, "bonded": "I to 3 Cu"}, "after": {"eV_against_the_top_on_the_structures_mesh": -1.24, "parting_C5–I8_Å": 4.12, "bonded": "C to 1 Cu; I to 3 Cu"}}, "at_the_top": {"bonds_to_the_slab_Å": {"I8–Cu(s)": [2.65, 2.7, 2.72]}, "own_bonds_Å": {"C1–H2": 1.19, "C1–H3": 1.1, "C1–H4": 1.1, "C1–C5": 1.43, "C5–H6": 1.09, "C5–H7": 1.09}, "bader_charge_e": -0.21, "bader_charges_e": {"C1": -0.01, "H2": 0.0, "H3": 0.03, "H4": 0.03, "C5": -0.06, "H6": 0.04, "H7": 0.04, "I8": -0.27}, "work_function_eV": {"clean": 5.02, "with_it": 4.5}, "d_band_centre_of_the_bonded_atoms_when_clean_eV": -2.44, "moment_of_the_cell_μB": 0.79, "largest_move_of_a_slab_atom_Å": 0.07, "wavenumbers_cm-1": "103i 34 40 47 64 85 107 142 221 381 661 791 883 1074 1154 1188 1300 1403 1450 1897 2947 3033 3055 3160", "structure_Å": "C1 0.00 0.00 3.05; H2 -0.38 -0.13 1.93; H3 -0.58 -0.75 3.60; H4 1.05 -0.30 2.94; C5 -0.18 1.35 3.49; H6 0.50 2.14 3.18; H7 -1.05 1.65 4.08; I8 -3.56 1.42 2.24; Cu(s) -3.45 -0.13 0.04; Cu(s) -4.79 2.15 0.01; Cu(s) -2.15 2.14 0.03"}}, "notes": ["In RPBE the reactant lies above the free molecule at this structure, so that method's rates here mean little.", "The top's structure and vibrations were found without spin. Its single point has spin, which lowers it by 0.12 eV in rev-vdW-DF2.", "No barrier was sought between the gas and its adsorbed state."], "doubts": ["Some of these results are doubtful; see the notes after them."], "notes_on_the_results": {"doubts": ["The top has a force of 0.90 eV/Å in the run that gave its energy."]}, "run_times": ["a search for a fragment's poses with the learned potential PET-MAD (72 atoms): 338 s on 16 vCPUs (Intel Xeon).", "a search for a step's saddles with the learned potential PET-MAD (72 atoms): 1,130 s on 16 vCPUs (Intel Xeon).", "rev-vdW-DF2 search for a saddle and its ends in our DFT code, with the learned potential PET-MAD choosing the steps, 3 runs (72 atoms): 1,319 to 5,450 s each on 16 vCPUs (AMD EPYC, Intel Xeon).", "rev-vdW-DF2 relaxation of a slab in our DFT code (64 atoms): 33 s on 16 vCPUs (AMD EPYC).", "rev-vdW-DF2 single point on a slab in our DFT code, with a search for lower electronic states, 3 runs (64 to 72 atoms): 22 to 764 s each on 16 vCPUs (AMD EPYC).", "r²SCAN+rVV10 single point on a slab in our DFT code, with a search for lower electronic states (64 atoms): 210 s on 16 vCPUs (AMD EPYC).", "optB88-vdW single point on a slab in our DFT code, with a search for lower electronic states (64 atoms): 73 s on 16 vCPUs (Intel Xeon).", "RPBE single point on a slab in our DFT code, with a search for lower electronic states (64 atoms): 50 s on 16 vCPUs (AMD EPYC).", "searches for saddles and their ends with a learned potential, and not DFT (72 atoms): 39 s on one shared H100.", "r²SCAN+rVV10 single point on a slab in our DFT code, with a search for lower electronic states (72 atoms): 463 s on 32 vCPUs (Intel Xeon).", "optB88-vdW single point on a slab in our DFT code, with a search for lower electronic states (72 atoms): 254 s on 32 vCPUs (Intel Xeon).", "RPBE single point on a slab in our DFT code, with a search for lower electronic states (72 atoms): 329 s on 32 vCPUs (Intel Xeon).", "rev-vdW-DF2 force constants of an adsorbate by finite differences in our DFT code, 2 runs (72 atoms): 492 to 636 s each on 16 vCPUs (Intel Xeon)."]}